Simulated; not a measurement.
{"formula": "Ca5Ag2In", "space_group": "I4/mcm", "property": "optical response and colour of a metal", "method": {"name": "r²SCAN", "program": "dft", "known_error": "In our tests on 21 metals, its reflectance near 633 nm missed the measured one by 4 percentage points in the median, but by 19 to 28 in copper, TiN and AuAl₂, and in an earlier test by 38 in VN."}, "notes": ["The spectrum is that of independent particles, without local fields or spin–orbit coupling. The free electrons' damping isn't calculated, but taken as 0.1 eV. The transitions between bands are smeared by 0.1 eV, and their lifetimes, which would smooth peaks and dips, are left out.", "A reflectance is a flat surface's at normal incidence, and the colour is that of its mirror reflection in daylight. They and ε are means over polarisations. The film is free-standing and has that mean ε, and the sunlight is AM1.5G. The sphere is far smaller than the wavelength, and a value for a range is a mean over photon energy.", "r²SCAN puts the filled d bands of Ag too high, so any transitions from them begin too low, in a true metal by some tenths of an eV.", "The lowest plasmon is taken as the first energy at which ε₁ rises through zero with an ε₂ under 2, or under 5 if that zero is sharp. The strongest peak of energy loss can lie far higher. Over 8 eV ε₁ often grazes zero, so the plasmon can be many eV wide, and another zero could have counted. Its energy hasn't been tested against measurement."], "values": {"unscreened_plasma_energy_of_free_electrons_eV": 2.6, "least_unscreened_plasma_energy_over_polarisations_eV": 2.54, "polarisation_of_plasmon_and_onset": "none, as they are those of the mean ε", "lowest_plasmon_eV": 10.19, "interband_onset_eV": null, "reflectance_percent": {"450 nm": 68, "550 nm": 68, "633 nm": 69, "650 nm": 69}, "permittivity_at_633_nm": {"ε1": -10, "ε2": 9.6}, "interband_ε2": {"0.5 eV": 74, "0.75 eV": 45, "1 eV": 35, "1.25 eV": 27, "1.5 eV": 17, "2 eV": 8.9, "3 eV": 2.7, "5 eV": 3.9}, "plasmonic_quality_−ε1/ε2_at_633_nm": 1.1, "colour_CIELAB": {"L*": 86, "a*": 0, "b*": 1, "C*": 1}, "sunlight_absorbed_by_an_opaque_piece_percent": 30, "daylight_through_a_10_nm_film_percent": 44, "width_of_hyperbolic_range_eV": 0.0, "absorption_of_a_small_sphere_in_water_um2_per_um3": {"400 to 700 nm": 48, "700 to 1350 nm": 5.1}, "mean_interband_ε2_from_800_to_2500_nm": 37}, "structure": {"cell": {"a": 8.099, "c": 14.828}, "sites": [["Ca", "4c", 0, 0, 0], ["Ca", "16l", 0.1706, 0.6706, 0.1433], ["Ag", "8h", 0.3772, 0.8772, 0], ["In", "4a", 0, 0, 0.25]], "relaxed_in": "r²SCAN", "starting_structure": "a calculated one from the Alexandria database"}, "ground_state": {"method": "r²SCAN", "program": "dft", "energy_above_hull_meV_per_atom": 0, "magnetic_order": "none"}, "notes_on_the_results": {"notes": ["The free electrons' plasma energy is 2.60 eV (2.5 across c and 2.7 along c). The mean ε₁ first rises through zero at 4.02 eV, but with an ε₂ of 2.0 that is too damped to count as a plasmon. With such a loss a zero counts only if its width is under a fifth of its energy, and this one's width is 1.27 eV. The lowest zero that is sharp, or has little loss, is the plasmon at 10.19 eV. By axis, the lowest plasmons are: 4.00 eV across c and none under 8 eV (a zero at 4.06 eV is too damped) along c.", "Up to 8 eV, the mean ε₂ of the transitions between bands has a local peak of 4.2 at 5.6 eV. It is already over 1 at 0.3 eV, the lowest energy that is looked at, so no onset is given. A clear window, in which it stays under 1 just above the plasmon, is looked for only where the plasmon lies under 5 eV.", "At 633 nm, depending on the polarisation, it reflects 71% across c and 65% along c, a contrast of 6 points.", "Between 0.5 and 5 eV, a small sphere of it in water absorbs with its most prominent peak at 3.20 eV, where its cross-section for each volume is 131 μm² per μm³ and ε is −2.8 + 2.2i. The sphere's plasmon needs ε₁ near −3.5 and a small ε₂.", "From 5.45 eV to 5.58 eV, ε₁ is negative for one polarisation and positive for another. But to count as hyperbolic it has to be larger in size than ε₂ in both, and no such range is 0.05 eV wide. Within that stretch it comes nearest at 5.52 eV, where ε is 0.25 + 4.3i across c and −0.24 + 3.8i along c."]}, "run_times": {"this_property": ["r²SCAN single point with independent-particle optics (16 atoms, 147 k-points, 284 bands, k·p interpolation between the k-points): 2.8 min on 4 vCPUs (AMD EPYC)."]}}